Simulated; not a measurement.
{"formula": "KCaTmBr6", "space_group": "P-31c", "property": "band gap", "method": {"name": "HSE06, without phonons or spin–orbit coupling", "program": "our DFT code"}, "notes": ["HSE06's band edges were sought on its k-mesh, at points where the ground state's bands lie at or near their edges, and where its own levels pointed to a narrower gap. So a place that symmetry doesn't fix is usually taken from those bands, and is only rough.", "Real 4f levels can lie within the gap, and absorb light below it.", "Coordinates of k are in the reciprocal axes of the conventional cell.", "The remaining notes are on the crystal's structure and ground state.", "Tm is calculated as trivalent, with its 4f electrons held in the core, so their moment and levels are left out. Its PAW file is pslibrary's, regenerated with an added f projector that was set by agreement with VASP.", "Tm's empty 4f level may really lie below the conduction band, and narrow the gap."], "values": {"band_gap_eV": 5.91, "gap_type": "indirect", "valence_top_at": "near k = (0.22, 0, 0)", "conduction_bottom_at": "M", "least_direct_gap_eV": 5.94, "least_direct_gap_at": "M"}, "structure": {"cell": {"a": 7.293, "c": 13.608}, "sites": [["K", "2b", 0, 0, 0], ["Ca", "2c", "1/3", "2/3", 0.25], ["Tm", "2d", "2/3", "1/3", 0.25], ["Br", "12i", 0.0132, 0.3743, 0.6323]], "relaxed_in": "r²SCAN+rVV10", "starting_structure": "a calculated one from the Alexandria database"}, "ground_state": {"method": "r²SCAN+rVV10", "program": "our DFT code", "energy_above_hull_meV_per_atom": 6, "band_gap_eV": 5.15, "magnetic_order_without_4f_moments": "none"}, "notes_on_the_results": {"notes": ["At their nearest, the two edges' k-points lie 0.28 Å⁻¹ apart."], "on_the_method": {"known_error": "In our tests on ten ionic halides to which it gave 4 to 6 eV, HSE06 was 1.1 to 2.6 eV narrower than the measured band gap."}}, "run_times": {"this_property": ["Our DFT code, HSE06 single point with band energies (18 atoms, 12 k-points, bands at 3 k-points): 3.5 min on 16 vCPUs (Intel Xeon)."]}}